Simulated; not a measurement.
{"series": "S in place of Al at the interfaces of NiAl (CsCl type)", "what_changes": "the other material or the faces that meet", "about": "These values are gathered from the members' own records, and the series may have further members that aren't given here. A pair of members is compared in the methods that have both. The methods disagree on it if two put it in opposite orders, each by more than any stated margin, and it's otherwise too close to tell if one is within that margin. Signs are counted likewise. A percentage is null where the mean size is within the margin. Agreement between methods doesn't show that they're right.", "quantities": [{"quantity": "segregation energy, in eV: the guest's lowest form at the interface less its lowest in the bulk, so negative where it's bound", "methods_and_checks": [{"for": ["coincidence interface of NiAl(110) with two sheets of graphene"], "about": "r²SCAN+rVV10 relaxations, from a learned potential's search, with the other methods as single points on those structures, scaled to their own lattices. They're at 0 K, with one guest in a small periodic cell. A guest is kept to its named sort of site, in the bulk too, though it may prefer another. In our tests on 6 cases at interfaces, twice the area moved the lowest segregation energy by 0.04 eV on average (8% of the mean size, and at most 0.11 eV), and the change in the work of separation by 0.07 eV on average (8% of the mean size, and at most 0.18 eV). Harder searches on other potentials found a form over 0.05 eV lower, in the bulk or at the interface, in none of 20 random cases, and on the faces in 4 of 20. None of those tests had a compound wire or SiO2. Too few measurements could be compared to pass or fail our segregation energies at interfaces. Against the only one, a loosely measured enthalpy at Al's interface with Al₂O₃, r²SCAN bound the guest too weakly, by 57% of the measured size."}, {"for": ["coincidence interface of NiAl(110) with Si-terminated 3C-SiC(111)", "coincidence interface of NiAl(110) with Ru(0001)", "coincidence interface of NiAl(110) with bcc Ta(110)", "metastable form of the coincidence interface of NiAl(110) with N-terminated wurtzite AlN(000-1)", "coincidence interface of NiAl(110) with N-terminated wurtzite AlN(000-1)", "coincidence interface of NiAl(110) with Ta-terminated WC-type TaN(0001)", "coincidence interface of NiAl(110) with O-terminated α-quartz SiO2(0001)"], "about": "r²SCAN relaxations, from a learned potential's search, with the other methods as single points on those structures, scaled to their own lattices. They're at 0 K, with one guest in a small periodic cell. A guest is kept to its named sort of site, in the bulk too, though it may prefer another. In our tests on 6 cases at interfaces, twice the area moved the lowest segregation energy by 0.04 eV on average (8% of the mean size, and at most 0.11 eV), and the change in the work of separation by 0.07 eV on average (8% of the mean size, and at most 0.18 eV). Harder searches on other potentials found a form over 0.05 eV lower, in the bulk or at the interface, in none of 20 random cases, and on the faces in 4 of 20. None of those tests had a compound wire or SiO2. Too few measurements could be compared to pass or fail our segregation energies at interfaces. Against the only one, a loosely measured enthalpy at Al's interface with Al₂O₃, r²SCAN bound the guest too weakly, by 57% of the measured size."}], "members": [{"member": "coincidence interface of NiAl(110) with two sheets of graphene", "r²SCAN+rVV10": -2.03, "rev-vdW-DF2": -1.71, "RPBE+D4": -1.71}, {"member": "coincidence interface of NiAl(110) with Si-terminated 3C-SiC(111)", "r²SCAN": -2.02, "PBEsol": -1.6, "RPBE": -1.72}, {"member": "coincidence interface of NiAl(110) with Ru(0001)", "r²SCAN": -0.99, "PBEsol": -0.83, "RPBE": -0.73}, {"member": "coincidence interface of NiAl(110) with bcc Ta(110)", "r²SCAN": -1.79, "PBEsol": -1.54, "RPBE": -1.55}, {"member": "metastable form of the coincidence interface of NiAl(110) with N-terminated wurtzite AlN(000-1)", "note": "The clean interface is only metastable. The clean interface already has Ni near a site of the crystal's Al (0.9 Å from the plane). Sites here are named by their atoms in the clean cell. So a guest or vacancy in such an atom's place is really on the other sublattice, and its binding includes that antisite's removal, while the other element in its place restores the crystal's order.", "r²SCAN": -2.07, "PBEsol": -1.56, "RPBE": -1.78}, {"member": "coincidence interface of NiAl(110) with N-terminated wurtzite AlN(000-1)", "note": "The clean interface already has Ni on a site of the crystal's Al (2.8 Å from the plane). Sites here are named by their atoms in the clean cell. So a guest or vacancy in such an atom's place is really on the other sublattice, and its binding includes that antisite's removal, while the other element in its place restores the crystal's order.", "r²SCAN": -2.28, "PBEsol": -1.77, "RPBE": -1.95}, {"member": "coincidence interface of NiAl(110) with Ta-terminated WC-type TaN(0001)", "r²SCAN": -2.09, "PBEsol": -1.88, "RPBE": -1.66}, {"member": "coincidence interface of NiAl(110) with O-terminated α-quartz SiO2(0001)", "note": "A form at the interface that relaxed about 0.1 eV lower isn't counted, since in it the guest or a host's atom moved to the other element's site. The clean interface already has Ni on sites of the crystal's Al (1.3 to 1.6 Å from the plane). Sites here are named by their atoms in the clean cell. So a guest or vacancy in such an atom's place is really on the other sublattice, and its binding includes that antisite's removal, while the other element in its place restores the crystal's order.", "r²SCAN": -2.74, "PBEsol": -2.07, "RPBE": -2.41}], "agreement": {"margin": 0.05, "all methods": {"on_each_member's_sign": {"agree": 8, "disagree": 0}, "on_each_pair's_order": {"agree": 16, "disagree": 3, "too_close_to_tell": 2}}, "PBEsol against r²SCAN": {"on_each_member's_sign": {"agree": 7, "disagree": 0}, "on_each_pair's_order": {"agree": 17, "disagree": 1, "too_close_to_tell": 3}, "mean_difference": 0.39, "mean_absolute_difference_as_percent_of_the_mean_size": 19.5, "mean_absolute_difference_in_changes_between_members_as_percent_of_their_mean_size": 37.9}, "RPBE against r²SCAN": {"on_each_member's_sign": {"agree": 7, "disagree": 0}, "on_each_pair's_order": {"agree": 18, "disagree": 1, "too_close_to_tell": 2}, "mean_difference": 0.311, "mean_absolute_difference_as_percent_of_the_mean_size": 15.6, "mean_absolute_difference_in_changes_between_members_as_percent_of_their_mean_size": 11.9}}}, {"quantity": "change in the ideal work of separation, in eV for each guest, when the interface is parted into two free faces, with the guest on the face of the wire", "methods_and_checks": [{"for": ["coincidence interface of NiAl(110) with two sheets of graphene"], "about": "r²SCAN+rVV10 relaxations, from a learned potential's search, with the other methods as single points on those structures, scaled to their own lattices. They're at 0 K, with one guest in a small periodic cell. A guest is kept to its named sort of site, in the bulk too, though it may prefer another. In our tests on 6 cases at interfaces, twice the area moved the lowest segregation energy by 0.04 eV on average (8% of the mean size, and at most 0.11 eV), and the change in the work of separation by 0.07 eV on average (8% of the mean size, and at most 0.18 eV). Harder searches on other potentials found a form over 0.05 eV lower, in the bulk or at the interface, in none of 20 random cases, and on the faces in 4 of 20. None of those tests had a compound wire or SiO2. This sort missed its lab check, of the sign of a guest's effect on adhesion. With the guest in the lowest form that counted on either face, r²SCAN (in some cases r²SCAN+rVV10) had the right sign in 12 of 13 cases where it lowers a measured adhesion, and in 6 of 11 where it raises one (3 of 11 before we found values on oxides' faces unsound, and stopped counting them). With the guest kept on the wire's face those were 9 of 13 and 9 of 11. Most of the measurements are loose, and a bare face can be far more reactive than a real one."}, {"for": ["coincidence interface of NiAl(110) with Si-terminated 3C-SiC(111)", "coincidence interface of NiAl(110) with Ru(0001)", "coincidence interface of NiAl(110) with bcc Ta(110)", "metastable form of the coincidence interface of NiAl(110) with N-terminated wurtzite AlN(000-1)", "coincidence interface of NiAl(110) with N-terminated wurtzite AlN(000-1)", "coincidence interface of NiAl(110) with Ta-terminated WC-type TaN(0001)", "coincidence interface of NiAl(110) with O-terminated α-quartz SiO2(0001)"], "about": "r²SCAN relaxations, from a learned potential's search, with the other methods as single points on those structures, scaled to their own lattices. They're at 0 K, with one guest in a small periodic cell. A guest is kept to its named sort of site, in the bulk too, though it may prefer another. In our tests on 6 cases at interfaces, twice the area moved the lowest segregation energy by 0.04 eV on average (8% of the mean size, and at most 0.11 eV), and the change in the work of separation by 0.07 eV on average (8% of the mean size, and at most 0.18 eV). Harder searches on other potentials found a form over 0.05 eV lower, in the bulk or at the interface, in none of 20 random cases, and on the faces in 4 of 20. None of those tests had a compound wire or SiO2. This sort missed its lab check, of the sign of a guest's effect on adhesion. With the guest in the lowest form that counted on either face, r²SCAN (in some cases r²SCAN+rVV10) had the right sign in 12 of 13 cases where it lowers a measured adhesion, and in 6 of 11 where it raises one (3 of 11 before we found values on oxides' faces unsound, and stopped counting them). With the guest kept on the wire's face those were 9 of 13 and 9 of 11. Most of the measurements are loose, and a bare face can be far more reactive than a real one."}], "members": [{"member": "coincidence interface of NiAl(110) with two sheets of graphene", "r²SCAN+rVV10": -0.03, "rev-vdW-DF2": -0.03, "RPBE+D4": -0.01}, {"member": "coincidence interface of NiAl(110) with Si-terminated 3C-SiC(111)", "note": "In r²SCAN, PBEsol and RPBE, on the faces, the cell without the guest is magnetic, and the guest can change its moments. ", "r²SCAN": -0.15, "PBEsol": -0.01, "RPBE": -0.25}, {"member": "coincidence interface of NiAl(110) with Ru(0001)", "note": "The clean NiAl parts more easily within itself, so this isn't where the joint would break, and its own atoms may also gain by staying on the other face.", "r²SCAN": -1.26, "PBEsol": -0.85, "RPBE": -1.46}, {"member": "coincidence interface of NiAl(110) with bcc Ta(110)", "note": "The clean NiAl parts more easily within itself, so this isn't where the joint would break, and its own atoms may also gain by staying on the other face.", "r²SCAN": -0.43, "PBEsol": -0.11, "RPBE": -0.6}, {"member": "metastable form of the coincidence interface of NiAl(110) with N-terminated wurtzite AlN(000-1)", "note": "The clean interface is only metastable. In r²SCAN, PBEsol and RPBE, on the faces, the cell without the guest is magnetic, and the guest can change its moments. The clean NiAl parts more easily within itself, so this isn't where the joint would break, and its own atoms may also gain by staying on the other face. So its faces are metastable, and the value of a guest that disturbs them is unsure by up to about 0.6 eV. The clean interface already has Ni near a site of the crystal's Al (0.9 Å from the plane). Sites here are named by their atoms in the clean cell. So a guest or vacancy in such an atom's place is really on the other sublattice, and its binding includes that antisite's removal, while the other element in its place restores the crystal's order.", "r²SCAN": -1.67, "PBEsol": -1.55, "RPBE": -1.69}, {"member": "coincidence interface of NiAl(110) with N-terminated wurtzite AlN(000-1)", "note": "In r²SCAN, PBEsol and RPBE, on the faces, the cell without the guest is magnetic, and the guest can change its moments. The clean NiAl parts more easily within itself, so this isn't where the joint would break, and its own atoms may also gain by staying on the other face. The clean interface already has Ni on a site of the crystal's Al (2.8 Å from the plane). Sites here are named by their atoms in the clean cell. So a guest or vacancy in such an atom's place is really on the other sublattice, and its binding includes that antisite's removal, while the other element in its place restores the crystal's order.", "r²SCAN": -1.4, "PBEsol": -1.4, "RPBE": -1.43}, {"member": "coincidence interface of NiAl(110) with Ta-terminated WC-type TaN(0001)", "note": "In r²SCAN, on the faces, the cell without the guest is magnetic, which may be an artefact. The clean NiAl parts more easily within itself, so this isn't where the joint would break, and its own atoms may also gain by staying on the other face.", "r²SCAN": -0.14, "PBEsol": 0.23, "RPBE": -0.52}, {"member": "coincidence interface of NiAl(110) with O-terminated α-quartz SiO2(0001)", "note": "A form at the interface that relaxed about 0.1 eV lower isn't counted, since in it the guest or a host's atom moved to the other element's site. In r²SCAN, PBEsol and RPBE, on the faces, the cell without the guest is magnetic, and the guest can change its moments. The clean NiAl parts more easily within itself, so this isn't where the joint would break, and its own atoms may also gain by staying on the other face. So its faces are metastable, and the value of a guest that disturbs them is unsure by up to about 1.0 eV. The bare oxygen-rich face is far more reactive than a real one, and the lowest way of pairing its oxygens wasn't searched for. The clean interface already has Ni on sites of the crystal's Al (1.3 to 1.6 Å from the plane). Sites here are named by their atoms in the clean cell. So a guest or vacancy in such an atom's place is really on the other sublattice, and its binding includes that antisite's removal, while the other element in its place restores the crystal's order.", "r²SCAN": -2.28, "PBEsol": -2.38, "RPBE": -2.11}], "agreement": {"margin": 0.05, "all methods": {"on_each_member's_sign": {"agree": 5, "disagree": 1, "too_close_to_tell": 2}, "on_each_pair's_order": {"agree": 19, "disagree": 1, "too_close_to_tell": 1}}, "PBEsol against r²SCAN": {"on_each_member's_sign": {"agree": 5, "disagree": 1, "too_close_to_tell": 1}, "on_each_pair's_order": {"agree": 20, "disagree": 0, "too_close_to_tell": 1}, "mean_difference": 0.18, "mean_absolute_difference_as_percent_of_the_mean_size": 19.9, "mean_absolute_difference_in_changes_between_members_as_percent_of_their_mean_size": 23.7}, "RPBE against r²SCAN": {"on_each_member's_sign": {"agree": 7, "disagree": 0}, "on_each_pair's_order": {"agree": 19, "disagree": 0, "too_close_to_tell": 2}, "mean_difference": -0.104, "mean_absolute_difference_as_percent_of_the_mean_size": 14.6, "mean_absolute_difference_in_changes_between_members_as_percent_of_their_mean_size": 20.6}}}, {"quantity": "change in the ideal work of separation, in eV for each guest, when the interface is parted into two free faces, with the guest on the face of the other material", "methods_and_checks": ["r²SCAN relaxations, from a learned potential's search, with the other methods as single points on those structures, scaled to their own lattices. They're at 0 K, with one guest in a small periodic cell. A guest is kept to its named sort of site, in the bulk too, though it may prefer another. In our tests on 6 cases at interfaces, twice the area moved the lowest segregation energy by 0.04 eV on average (8% of the mean size, and at most 0.11 eV), and the change in the work of separation by 0.07 eV on average (8% of the mean size, and at most 0.18 eV). Harder searches on other potentials found a form over 0.05 eV lower, in the bulk or at the interface, in none of 20 random cases, and on the faces in 4 of 20. None of those tests had a compound wire or SiO2. This sort missed its lab check, of the sign of a guest's effect on adhesion. With the guest in the lowest form that counted on either face, r²SCAN (in some cases r²SCAN+rVV10) had the right sign in 12 of 13 cases where it lowers a measured adhesion, and in 6 of 11 where it raises one (3 of 11 before we found values on oxides' faces unsound, and stopped counting them). With the guest kept on the wire's face those were 9 of 13 and 9 of 11. Most of the measurements are loose, and a bare face can be far more reactive than a real one."], "members": [{"member": "coincidence interface of NiAl(110) with Si-terminated 3C-SiC(111)", "note": "In r²SCAN, PBEsol and RPBE, on the faces, the cell without the guest is magnetic, and the guest can change its moments. ", "r²SCAN": -0.74, "PBEsol": -0.92, "RPBE": -1.12}, {"member": "coincidence interface of NiAl(110) with Ru(0001)", "note": "The clean NiAl parts more easily within itself, so this isn't where the joint would break, and its own atoms may also gain by staying on the other face.", "r²SCAN": -1.9, "PBEsol": -1.59, "RPBE": -2.1}, {"member": "coincidence interface of NiAl(110) with bcc Ta(110)", "note": "The clean NiAl parts more easily within itself, so this isn't where the joint would break, and its own atoms may also gain by staying on the other face.", "r²SCAN": -2.15, "PBEsol": -1.68, "RPBE": -2.21}, {"member": "coincidence interface of NiAl(110) with Ta-terminated WC-type TaN(0001)", "note": "In r²SCAN, on the faces, the cell without the guest is magnetic, which may be an artefact. The clean NiAl parts more easily within itself, so this isn't where the joint would break, and its own atoms may also gain by staying on the other face.", "r²SCAN": -2.13, "PBEsol": -1.68, "RPBE": -2.47}], "agreement": {"margin": 0.05, "all methods": {"on_each_member's_sign": {"agree": 4, "disagree": 0}, "on_each_pair's_order": {"agree": 5, "disagree": 0, "too_close_to_tell": 1}}, "PBEsol against r²SCAN": {"on_each_member's_sign": {"agree": 4, "disagree": 0}, "on_each_pair's_order": {"agree": 5, "disagree": 0, "too_close_to_tell": 1}, "mean_difference": 0.262, "mean_absolute_difference_as_percent_of_the_mean_size": 20.4, "mean_absolute_difference_in_changes_between_members_as_percent_of_their_mean_size": 46.9}, "RPBE against r²SCAN": {"on_each_member's_sign": {"agree": 4, "disagree": 0}, "on_each_pair's_order": {"agree": 5, "disagree": 0, "too_close_to_tell": 1}, "mean_difference": -0.245, "mean_absolute_difference_as_percent_of_the_mean_size": 14.2, "mean_absolute_difference_in_changes_between_members_as_percent_of_their_mean_size": 24.7}}}]}